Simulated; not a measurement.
{"formula": "CdGeAs2", "space_group": "I-42d", "property": "relaxed structure and ground state", "method": {"name": "vdW-DF-cx", "program": "VASP 6.6.1", "in_general": "The crystal is relaxed with density functional theory in VASP, a plane-wave PAW code, using vdW-DF-cx, a nonlocal van der Waals functional, with spin. DFT starts from a learned potential's guess (PET-MAD or PET-OMat) where that lies near the starting structure, and from the starting structure too where the guess goes far. A few collinear magnetic orders are tried wherever a moment survives, and the relaxation keeps the starting symmetry unless such an order lowers it. All this is at 0 K, for perfectly ordered crystals, without zero-point energy, spin–orbit coupling or a Hubbard U. VASP gives the energies, forces and stresses, and our own optimiser moves the atoms and the cell, with the stress corrected for the finite cutoff."}, "structure": {"cell": {"a": 5.969, "c": 11.285}, "sites": [["Cd", "4a", 0, 0, 0], ["Ge", "4b", 0, 0, 0.5], ["As", "8d", 0.2758, 0.25, 0.125]], "relaxed_in": "vdW-DF-cx", "starting_structure": "a calculated one from the Materials Project", "before_relaxation": {"space_group": "I-42d", "cell": {"a": 5.978, "c": 11.329}, "sites": [["Cd", "4a", 0, 0, 0], ["Ge", "4b", 0, 0, 0.5], ["As", "8d", 0.2788, 0.25, 0.125]]}}, "values": {"volume_Å3_per_atom": 25.13, "density_g_per_cm3": 5.53, "formation_energy_eV_per_atom": -0.043, "band_gap_eV": 0.0, "magnetic_order": "none"}, "notes_on_the_results": {"notes": ["Relaxed CdGeAs₂: space group I-42d, 8 atoms in the primitive cell, 25.13 Å³ per atom, 5.53 g/cm³", "Neighbours: Cd has 4 As at 2.63 Å [CdAs₄ tetrahedron, angles 107 to 115°]. Ge has 4 As at 2.45 Å [GeAs₄ tetrahedron]. As has 2 Ge at 2.45 Å and 2 Cd at 2.63 Å.", "Formation energy: −0.043 eV per atom, from hcp Cd (space group P6_3/mmc), Ge (space group Fd-3m) and grey As (space group R-3m).", "Magnetism: no moments survive from a start with parallel spins.", "Band gap (vdW-DF-cx): none, or under 0.05 eV, as the valence and conduction bands touch or nearly do. They are at most 0.02 eV apart, and the search goes no further. The density of states at the Fermi level, averaged over about 0.1 eV, is under 0.02 per eV per atom."]}, "run_times": {"this_calculation": ["VASP, vdW-DF-cx single point, 3 runs (8 atoms): from 41 s (3×3×3 k-mesh, spin-polarised, light settings) to 63 s (128 k-points) on 16 vCPUs (AMD EPYC), summing to 2.7 min.", "The learned potential PET-OMat, finite-difference Hessian to precondition DFT's relaxation (8 atoms): 13 s on 4 vCPUs (AMD EPYC).", "VASP, vdW-DF-cx relaxation (8 atoms, 75 k-points, 3 steps): 1.9 min on 16 vCPUs (AMD EPYC).", "VASP, vdW-DF-cx single point with band energies (8 atoms, 5×5×5 k-mesh, bands at 306 k-points): 4.4 min on 16 vCPUs (AMD EPYC).", "Together these used 2.4 vCPU-hours."]}}